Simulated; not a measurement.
{"step": "TiCpCl3* → Ti(cyclo[CCHCHCHCH])Cl3* + H*", "covered_by": "CH3*, 10 in the cell, or 7.3 a nm²", "abbreviations": {"Cp": "cyclopentadienyl, C5H5"}, "face": "C54-TiSi₂(111)", "about": "Part of a network of reactions for the thermal atomic layer deposition of TiSi2 on itself. The slab was cut from the crystal at rev-vdW-DF2's lattice (a = 4.805, b = 8.267, c = 8.541 Å), and is 6.9 Å thick, with its lowest 42% of atoms held and Si outermost. In rev-vdW-DF2 it had the lowest surface energy of 26 endings of 9 low-index faces that aren't polar, each in its smallest cell, at chemical potentials midway between those of the film's equilibria with its two neighbouring solids. In rev-vdW-DF2's tests of this slab with Cl, CO and an adatom, a finer k-mesh than the energies' moved an energy of adsorption by up to 0.01 eV (1.1%), a wider cell (where the site was the same) by 0.006 eV (0.5%), and more held layers by 0.04 eV (3.5%), where the percentages are of those energies' mean size. The film is taken to be this form of the crystal, though it may grow in another, or be amorphous.", "method": "Plane-wave PAW DFT in our DFT code. rev-vdW-DF2 made the structures and vibrations, from starts that learned potentials proposed, and r²SCAN+rVV10, optB88-vdW and RPBE are single points on those structures. optB88-vdW is close kin to rev-vdW-DF2, so their agreement shows little. RPBE has no dispersion, so it binds large fragments too weakly, to the slab and to each other. A star marks what is adsorbed. Energies are electronic, with no zero-point energy unless they say so. PET-MAD ran with D3 dispersion. The slab is Ti24Si48, with its lowest 30 atoms held, in a cell of 1.36 nm² by 27.5 Å, with a dipole correction. Its k-mesh is 2×2 shifted for structures and 3×3 for energies, which are extrapolated from a Gaussian smearing of 0.2 eV. Each energy had a search for lower electronic states. rev-vdW-DF2's also tested for a magnet, and the other methods have spin only where it found one. In a bond or a structure the slab's atoms are marked (s) and the layer's (l), and z is from the slab's highest atom under the layer alone. Atoms count as bonded within 1.22 times the sum of their covalent radii plus 0.1 Å, and hollows of different stacking aren't told apart. Wavenumbers are with the slab held still, so by the reduced mass the stretch of a bond to one of its atoms is too low, by up to about half where that atom is much the lighter. The layer is held still too, so the stretch of a heavy atom's bond to one of its light atoms can be several times too low. The layer's copies are spectators, and whatever the equation names is added to them. Every structure has that same count, which stay whole on the slab but are arranged anew, and its energy is taken against the layer alone, as its own search arranged it, which needn't be the lowest way. What is added can squeeze the spectators into the rest of a small cell, which can cost more than on a wide face at this coverage. Only a metal atom that is added, bare or in a complex, may bond to spectators, and not if one of its ligands is their like. Any other bond to one counts as another species, and so as another step. Whether such a layer would form, or last at a process's temperature, isn't tested here. Each reactant and product is at its lowest found, in a cell of its own with the whole layer. But TiCpCl3* was sought by landing the free molecule, so a lower form may lie behind a barrier. A path may pass through such a form, and the values still count from the given one.", "the_layer_alone_in_rev-vdW-DF2": {"copies_by_their_bonds": {"C to 1 Si": 7, "C to 1 Si and 1 Ti; H to 1 Ti": 3}, "it_rebuilds_the_face": "It moves atoms of the slab by up to about 1.5 Å."}, "search": "The learned potential PET-MAD began 18 scans and 40 guesses with the bonds half made, tried tops in 112 further arrangements of the spectators, and refined the lowest. DFT tried 3 of its lowest paths, and a lower one may exist. Moves between sites, of the spectators too, are taken to be faster than the step.", "known_errors": ["Against 15 barriers of small molecules on Ru, Rh, Ir and NiAl, derived from measurements (three are those of functionals that match molecular beams, one of them RPBE), the mean absolute error was 0.41 eV (46% of the mean size) in rev-vdW-DF2, 0.50 (55%) in r²SCAN+rVV10, 0.35 (39%) in optB88-vdW and 0.16 (18%) in RPBE. On average rev-vdW-DF2 put the 7 from the gas 0.56 eV (77%) too low, the 5 splittings on the surface 0.29 eV (31%) too low and the 3 recombinations 0.28 eV (22%) too high. In rev-vdW-DF2, 29 differences between them of over 0.2 eV (0.87 on average) were 58% off, and 86% had the right sign. So rev-vdW-DF2 missed our pass mark (0.2 eV and 25%, with differences under 50% off and 85% right in sign). RPBE met it. Trends between faces are barely tested. No measured case had a halogen, a precursor or a large ligand, or was on Mo or a silicide.", "In all 26 whole reactions that were checked against tabulated enthalpies (of metal halides, carbonyls and RuO₄), all four methods put the way from the gaseous precursor to the film too far uphill, by a mean 1.6 to 1.9 eV a molecule (47% to 57% of the mean size). Their spread doesn't show this error, and how it's shared among the steps is unknown.", "That check is of clean faces. Among spectators only two values were checked, water's binding among O on Ru and CO's barrier to burning among O on Rh (with 0.44 of a layer, against the measured 0.5), and the mean absolute error was 0.18 eV (20% of the mean size) in rev-vdW-DF2, 0.33 (37%) in r²SCAN+rVV10, 0.18 (21%) in optB88-vdW and 0.27 (30%) in RPBE. These are too few for a pass.", "A lower arrangement may exist. A fragment that is no step's reactant has seldom had such a start.", "Of 161 random states and tops on covered faces, a search twice as long from another seed found one lower by over 0.1 eV for 29 (18%), by 1.12 eV at most, and only a higher one for 25. It found one for 1 of the 2 that had none.", "In 14 random cases with no spin in the narrower cells, VASP's r²SCAN+rVV10 gave the saddles' heights over their two ends within 0.008 eV of this program's on average (1.0% of their mean size), and 0.04 eV at worst."], "outcome": "The top is a saddle that was converged on DFT's forces, with a negative curvature along its mode. DFT relaxations from its two sides gave the structures before and after it. Those could stop at 0.05 eV/Å, so either may be a shelf and no true minimum.", "top_above_the_reactants_eV": {"covered": {"r²SCAN+rVV10": 2.4, "optB88-vdW": 2.41, "RPBE": 3.66}, "clean": {"rev-vdW-DF2": 0.96, "r²SCAN+rVV10": 1.02, "optB88-vdW": 1.05, "RPBE": 1.36}}, "top_above_the_free_molecule_eV": {"covered": {"r²SCAN+rVV10": 1.76, "optB88-vdW": 1.57, "RPBE": 3.95, "signs": "agree"}, "clean": {"rev-vdW-DF2": 0.36, "r²SCAN+rVV10": 0.43, "optB88-vdW": 0.33, "RPBE": 1.73}}, "rise_of_the_top_from_the_clean_face_eV": {"r²SCAN+rVV10": 1.33, "optB88-vdW": 1.24, "RPBE": 2.23, "signs": "agree"}, "rates": {"about": "By transition-state theory, at kT/h over the highest in free energy of the top and the two sides, with no tunnelling, diffusion or count of equivalent paths. Where two fragments meet, a constant is per site, and is to be multiplied by both coverages. The adsorbate's atoms vibrate harmonically on a rigid slab, with imaginary modes and those under 50 cm⁻¹ raised to that, which understates the entropy of what is loosely bound. They leave out the layer's own vibrations and the entropy of its arrangements. The products apart have no energy here, so no rise to them is counted.", "°C": [200, 300, 400], "forward": {"rev-vdW-DF2_zero_point_change_to_the_top_eV": -0.18, "rev-vdW-DF2_prefactor_over_the_top_at_300_°C_per_s": "6.0e+11", "log10_rate_constant_per_s": {"rev-vdW-DF2": [-10.4, -6.5, -3.7], "r²SCAN+rVV10": [-12.0, -7.8, -4.8], "optB88-vdW": [-12.0, -7.9, -4.9], "RPBE": [-25.4, -18.9, -14.3], "range": [15.0, 12.4, 10.6], "range_without_RPBE": [1.6, 1.4, 1.2]}}, "from_the_gas": {"about": "Of an ideal gas that is trapped at every collision, and then either leaves or takes this step, on 15 sites a nm². It assumes a free way to where the path begins, which may be a ready hole in the layer, so the real chance may be orders of magnitude lower.", "collisions_per_site_and_s_at_10_Pa": [5500.0, 5000.0, 4600.0], "log10_chance_per_collision_if_the_way_in_is_free": {"rev-vdW-DF2": [-21.4, -18.5, -16.4], "r²SCAN+rVV10": [-22.8, -19.7, -17.4], "optB88-vdW": [-20.8, -18.0, -15.9], "RPBE": [-46.2, -38.9, -33.8], "range": [25.4, 20.9, 17.9], "range_without_RPBE": [2.0, 1.7, 1.5]}}}, "in_rev-vdW-DF2": {"apart": {"TiCpCl3*": "no bond to the slab"}, "along_the_path": {"before": {"eV_against_the_top_on_the_structures_mesh": -1.42, "parting_C4–H5_Å": 1.09, "bonded": "it lies clear of the slab"}, "top": {"eV_against_the_top_on_the_structures_mesh": 0.0, "parting_C4–H5_Å": 1.62, "bonded": "C to 1 Ti; H to 1 Si and 1 Ti"}, "after": {"eV_against_the_top_on_the_structures_mesh": -0.14, "parting_C4–H5_Å": 2.13, "bonded": "C to 1 Ti; H to 1 Si and 1 Ti"}}, "at_the_top": {"bonds_to_the_slab_Å": {"C4–Ti(s)": [2.38], "H5–Si(s)": [1.81], "H5–Ti(s)": [1.85]}, "own_bonds_Å": {"Ti1–C2": 2.37, "Ti1–C4": 2.52, "C2–C4": 1.43, "Ti1–C6": 2.37, "C4–C6": 1.44, "Ti1–C8": 2.32, "C6–C8": 1.42, "Ti1–C10": 2.31, "C2–C10": 1.42, "C8–C10": 1.42, "Ti1–Cl12": 2.23, "Ti1–Cl13": 2.24, "Ti1–Cl14": 2.24}, "bader_charge_e": -0.79, "bader_charges_e": {"Ti1": 1.82, "C2": -0.16, "C4": -0.35, "C6": -0.17, "C8": -0.15, "C10": -0.16, "Cl12": -0.54, "Cl13": -0.56, "Cl14": -0.57}, "work_function_eV": {"the_layer_alone": 3.86, "with_it": 4.45}, "wavenumbers_cm-1": "872i 34 41 60 65 69 105 126 132 147 161 176 237 290 303 319 411 415 428 565 592 669 803 815 825 835 867 897 1013 1023 1056 1113 1176 1275 1336 1372 1406 1437 3122 3139 3154 3159", "to_the_nearest_spectators_Å": ["H3–H(l) 2.02", "H7–H(l) 2.03", "H3–H(l) 2.30"]}}, "notes": ["In RPBE the reactant lies above the free molecule at this structure, so barriers and rates from that state mean little there."], "notes_on_the_results": {"doubts": ["TiCpCl3*, with the layer, moves an atom of the slab by about 1.93 Å, so it doesn't simply lie on the face as that was cut.", "The top, with the layer, moves an atom of the slab by about 1.59 Å, so it doesn't simply lie on the face as that was cut."]}, "run_times": ["a search for a fragment's layers with the learned potential PET-MAD (168 atoms): 6,295 s on 16 vCPUs (AMD EPYC).", "anneals by molecular dynamics, and relaxations with a learned potential, and not DFT (112 atoms): 101 s on one shared H100.", "relaxations with a learned potential, and not DFT (112 atoms): 1 s on one shared H100.", "rev-vdW-DF2 relaxation of a slab in our DFT code, 5 runs (112 atoms): 136 to 232 s each on 16 vCPUs (AMD EPYC).", "rev-vdW-DF2 single point on a slab in our DFT code, with a search for lower electronic states, 4 runs (112 to 126 atoms): 39 to 369 s each on 16 vCPUs (AMD EPYC).", "a search for a fragment's poses with the learned potential PET-MAD (86 atoms): 881 s on 16 vCPUs (AMD EPYC).", "a search for a step's saddles with the learned potential PET-MAD, 2 runs (86 to 126 atoms): 2,358 to 3,737 s each on 16 vCPUs (AMD EPYC).", "a search for a fragment's poses among spectators with the learned potential PET-MAD (126 atoms): 1,154 s on 16 vCPUs (Intel Xeon).", "rev-vdW-DF2 search for a saddle and its ends in our DFT code, with the learned potential PET-MAD choosing the steps, 2 runs (126 atoms): 570 to 860 s each on 16 vCPUs (AMD EPYC, Intel Xeon).", "r²SCAN+rVV10 single point on a slab in our DFT code, with a search for lower electronic states, 2 runs (112 to 126 atoms): 240 to 249 s each on 16 vCPUs (AMD EPYC).", "optB88-vdW single point on a slab in our DFT code, with a search for lower electronic states, 2 runs (112 to 126 atoms): 47 to 70 s each on 16 vCPUs (AMD EPYC).", "RPBE single point on a slab in our DFT code, with a search for lower electronic states, 2 runs (112 to 126 atoms): 35 to 62 s each on 16 vCPUs (AMD EPYC).", "rev-vdW-DF2 force constants of an adsorbate by finite differences in our DFT code, 3 runs (126 atoms): 442 to 930 s each on 16 vCPUs (AMD EPYC)."]}